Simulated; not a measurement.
{"formula": "V2RhPd5", "space_group": "Pbam", "property": "altermagnetism and spin splitting", "method": {"name": "r²SCAN", "program": "dft", "known_error": "Its classing of a given order agreed with a second analysis for all 137 antiferromagnets in our tests, so it is as sure as the calculated order and structure."}, "notes": ["The remaining notes are on the crystal's structure and ground state.", "r²SCAN can give a metal moments that are too large, or that the real one lacks, and can choose the wrong order."], "values": {"is_altermagnet": false, "largest_spin_moment_within_a_sphere_μB": 1.62, "best_other_order_less_best_altermagnet_meV_per_magnetic_atom": -25}, "structure": {"cell": {"a": 5.487, "b": 10.973, "c": 3.821}, "sites": [["V", "4g", 0.2309, 0.1197, 0], ["Rh", "2b", 0, 0, 0.5], ["Pd", "2d", 0, 0.5, 0.5], ["Pd", "4g", 0.2425, 0.3744, 0], ["Pd", "4h", 0.0078, 0.7508, 0.5]], "relaxed_in": "r²SCAN", "starting_structure": "a calculated one from the Alexandria database"}, "ground_state": {"method": "r²SCAN", "program": "dft", "energy_above_hull_meV_per_atom": 31, "magnetic_order": "antiferromagnetic"}, "notes_on_the_results": {"notes": ["In the calculated order, spins are opposed in all of the V–V pairs at 3.65 Å and in all at 3.82 Å. The real crystal's pattern can be another.", "It isn't an altermagnet, since a translation takes one spin's atoms to the other's, which makes the two spins' bands the same at every k-point. Of the orders that were searched, the best altermagnet lies 25 meV per V higher. That compares the best order of each sort on the structure and k-points of the search's rougher runs, and so leaves out what each gains by relaxing."]}}